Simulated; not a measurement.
{"step": "CH3CH* + O* → CH2CH* + OH*", "face": "Ru(0001)", "about": "Part of a network of reactions for the thermal atomic layer deposition of Ru on itself. The slab was cut from the crystal at rev-vdW-DF2's lattice (a = 2.711, c = 4.276 Å), and is 6.4 Å thick, with its lowest 50% of atoms held. In rev-vdW-DF2's tests of this slab with Cl, CO and an adatom, a finer k-mesh than the energies' moved an energy of adsorption by up to 0.01 eV (0.5%), a wider cell (where the site was the same) by 0.01 eV (0.6%), and more held layers by 0.07 eV (3.3%), where the percentages are of those energies' mean size.", "method": "Plane-wave PAW DFT in our DFT code. rev-vdW-DF2 made the structures and vibrations, from starts that learned potentials proposed, and r²SCAN+rVV10, optB88-vdW and RPBE are single points on those structures. optB88-vdW is close kin to rev-vdW-DF2, so their agreement shows little, and RPBE has no dispersion, so it binds large fragments too weakly. A star marks what is adsorbed. Each fragment is alone in its cell on a clean face, where a film that grows is crowded and rough. Energies are electronic, with no zero-point energy unless they say so. The slab is Ru64, with its lowest 32 atoms held, in a cell of 1.02 nm² by 22.5 Å, with a dipole correction. Its k-mesh is 2×2 shifted for structures and 3×3 shifted for energies, which are extrapolated from a Gaussian smearing of 0.2 eV. Each energy had a search for lower electronic states. rev-vdW-DF2's also tested for a magnet, and the other methods have spin only where it found one. Wavenumbers are with the slab held still, so by the reduced mass the stretch of a bond to one of its atoms is too low, by up to about half where that atom is much the lighter. Reactants and products are each at their lowest found, and apart, from runs that aren't among those timed here. Atoms count as bonded within 1.22 times the sum of their covalent radii plus 0.1 Å, and hollows of different stacking aren't told apart.", "search": "The learned potential PET-MAD began 18 scans and 40 guesses with the bonds half made, and refined the lowest, which it also tried at 24 other places. Another learned potential climbed from 32 copies of the lowest tops. DFT tried 4 of the lowest paths, and a lower one may exist. Moves between sites and conformers are taken to be faster than the step. One calculator jumped between all these structures, which is the likely cause of any warning on its trajectory's energy.", "known_errors": ["Against 15 barriers of small molecules on Ru, Rh, Ir and NiAl, derived from measurements (three are those of functionals that match molecular beams, one of them RPBE), the mean absolute error was 0.41 eV (46% of the mean size) in rev-vdW-DF2, 0.50 (55%) in r²SCAN+rVV10, 0.35 (39%) in optB88-vdW and 0.16 (18%) in RPBE. On average rev-vdW-DF2 put the 7 from the gas 0.56 eV (77%) too low, the 5 splittings on the surface 0.29 eV (31%) too low and the 3 recombinations 0.28 eV (22%) too high. In rev-vdW-DF2, 29 differences between them of over 0.2 eV (0.87 on average) were 58% off, and 86% had the right sign. So rev-vdW-DF2 missed our pass mark (0.2 eV and 25%, with differences under 50% off and 85% right in sign). RPBE met it. Trends between faces are barely tested. No measured case had a halogen, a precursor or a large ligand, or was on Mo or a silicide.", "A random 162 steps were searched again on PET-MAD alone, about three times as hard and from another seed. In rev-vdW-DF2 its top was over 0.1 eV lower (about 14% of a typical barrier) in 24, and that much higher in 11. Only 10 of the lower ones were converged saddles that lead to the products, and those were at most 0.5 eV lower.", "As a test of the program alone, VASP made r²SCAN+rVV10 single points on the same structures for 1099 steps of smaller fragments without spin. Its barriers differed from our DFT code's by a mean 0.004 eV (0.6% of their mean size), and by at most 0.03."], "outcome": "The top is a saddle that was converged on DFT's forces, with a negative curvature along its mode. DFT relaxations from its two sides gave the structures before and after it. Those could stop at 0.05 eV/Å, so either may be a shelf and no true minimum.", "top_above_the_reactants_eV": {"rev-vdW-DF2": 1.37, "r²SCAN+rVV10": 1.46, "optB88-vdW": 1.46, "RPBE": 1.51, "range": "0.14 eV, 10% of their mean size (0.09 eV without RPBE)"}, "reaction_energy_eV": {"rev-vdW-DF2": 0.42, "r²SCAN+rVV10": 0.41, "optB88-vdW": 0.46, "RPBE": 0.56, "range": "0.15 eV, 32% of their mean size (0.05 eV without RPBE)", "signs": "agree"}, "rates": {"about": "By transition-state theory, at kT/h over the highest in free energy of the top and the two sides, with no tunnelling, diffusion or count of equivalent paths. Where two fragments meet, a constant is per site, and is to be multiplied by both coverages. The adsorbate's atoms vibrate harmonically on a rigid slab, with imaginary modes and those under 50 cm⁻¹ raised to that, which understates the entropy of what is loosely bound.", "°C": [200, 300, 400], "forward": {"rev-vdW-DF2_zero_point_change_to_the_top_eV": -0.15, "rev-vdW-DF2_prefactor_over_the_top_at_300_°C_per_s": "2.2e+12", "log10_rate_constant_per_s": {"rev-vdW-DF2": [-0.7, 1.6, 3.2], "r²SCAN+rVV10": [-1.7, 0.8, 2.6], "optB88-vdW": [-1.7, 0.8, 2.5], "RPBE": [-2.2, 0.3, 2.1], "range": [1.5, 1.3, 1.1], "range_without_RPBE": [1.0, 0.8, 0.7]}}, "backward": {"rev-vdW-DF2_zero_point_change_to_the_top_eV": -0.13, "rev-vdW-DF2_prefactor_over_the_top_at_300_°C_per_s": "3.0e+12", "log10_rate_constant_per_s": {"rev-vdW-DF2": [3.7, 5.2, 6.3], "r²SCAN+rVV10": [2.6, 4.4, 5.6], "optB88-vdW": [3.2, 4.8, 6.0], "RPBE": [3.7, 5.2, 6.3], "range": [1.1, 0.8, 0.7], "range_without_RPBE": [1.1, 0.8, 0.7]}}}, "in_rev-vdW-DF2": {"apart": {"CH3CH*": "C to 3 Ru; H to 1 Ru", "O*": "O to 3 Ru", "CH2CH*": "C to 3 Ru; H to 1 Ru; C to 1 Ru", "OH*": "O to 3 Ru"}, "along_the_path": {"before": {"eV_against_the_top_on_the_structures_mesh": -0.93, "parting_C3–H4_Å": 1.17, "forming_H4–O7_Å": 2.75, "bonded": "C to 3 Ru; H to 1 Ru (×2); C to 1 Ru; O to 3 Ru"}, "top": {"eV_against_the_top_on_the_structures_mesh": 0.0, "parting_C3–H4_Å": 1.43, "forming_H4–O7_Å": 1.33, "bonded": "C to 3 Ru; H to 1 Ru; C to 1 Ru; O to 2 Ru"}, "after": {"eV_against_the_top_on_the_structures_mesh": -0.94, "parting_C3–H4_Å": 3.46, "forming_H4–O7_Å": 0.97, "bonded": "C to 3 Ru; H to 1 Ru; C to 1 Ru; O to 3 Ru"}}, "at_the_top": {"bonds_to_the_slab_Å": {"C1–Ru(s)": [2.06, 2.09, 2.15], "H2–Ru(s)": [1.87], "C3–Ru(s)": [2.31], "O7–Ru(s)": [2.03, 2.06]}, "own_bonds_Å": {"C1–H2": 1.19, "C1–C3": 1.47, "C3–H5": 1.1, "C3–H6": 1.1}, "bader_charge_e": -1.1, "bader_charges_e": {"C1": -0.45, "H2": 0.01, "C3": -0.22, "H4": 0.35, "H5": 0.04, "H6": 0.08, "O7": -0.92}, "work_function_eV": {"clean": 5.3, "with_it": 4.95}, "d_band_centre_of_the_bonded_atoms_when_clean_eV": -1.46, "largest_move_of_a_slab_atom_Å": 0.12, "wavenumbers_cm-1": "1541i 169 212 291 329 364 421 478 526 598 628 827 980 1077 1168 1244 1283 1396 2080 2940 3026", "structure_Å": "C1 0.00 0.00 1.40; H2 0.92 -0.63 1.81; C3 -0.30 1.12 2.31; H4 -1.11 2.18 1.82; H5 0.52 1.47 2.94; H6 -1.22 0.95 2.90; O7 -2.20 2.91 1.55; Ru(s) -1.35 -0.82 0.08; Ru(s) 1.46 -0.78 0.03; Ru(s) 0.07 1.63 0.09; Ru(s) -2.71 1.63 0.01; Ru(s) -1.32 3.94 0.04"}}, "run_times": ["a search for a fragment's poses with the learned potential PET-MAD (70 atoms): 147 s on 16 vCPUs (AMD EPYC).", "a search for a step's saddles with the learned potential PET-MAD (71 atoms): 523 s on 16 vCPUs (AMD EPYC).", "rev-vdW-DF2 search for a saddle and its ends in our DFT code, with the learned potential PET-MAD choosing the steps, 2 runs (71 atoms): 292 to 542 s each on 16 vCPUs (AMD EPYC).", "rev-vdW-DF2 relaxation of a slab in our DFT code (64 atoms): 29 s on 16 vCPUs (AMD EPYC).", "rev-vdW-DF2 single point on a slab in our DFT code, with a search for lower electronic states, 3 runs (64 to 71 atoms): 16 to 310 s each on 16 vCPUs (AMD EPYC).", "r²SCAN+rVV10 single point on a slab in our DFT code, with a search for lower electronic states, 2 runs (64 to 71 atoms): 120 to 130 s each on 16 vCPUs (AMD EPYC).", "optB88-vdW single point on a slab in our DFT code, with a search for lower electronic states, 2 runs (64 to 71 atoms): 32 to 48 s each on 16 vCPUs (AMD EPYC).", "RPBE single point on a slab in our DFT code, with a search for lower electronic states, 2 runs (64 to 71 atoms): 24 to 34 s each on 16 vCPUs (AMD EPYC).", "searches for saddles and their ends with a learned potential, and not DFT (71 atoms): 15 s on one shared H100.", "rev-vdW-DF2 force constants of an adsorbate by finite differences in our DFT code, 2 runs (71 atoms): 211 to 223 s each on 16 vCPUs (AMD EPYC)."]}